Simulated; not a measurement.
{"formula": "CsLaP4O12", "space_group": "P2_1", "property": "the band gap in LAK, TASK, mTASK or HLE17, semilocal stand-ins for a hybrid", "method": {"name": "a meta-GGA made for gaps, starting from the crystal as relaxed in r²SCAN", "program": "VASP 6.6.1", "settings": {"functional": "mTASK"}, "run_in": "mTASK", "in_general": "Each meta-GGA is self-consistent on the ground state's structure and magnetic order, without spin–orbit coupling. Against measured gaps, our mean signed errors for s–p semiconductors and for insulators over 4.5 eV were: TASK +0.1 and −0.5 eV, mTASK +0.4 and +0.5, LAK −0.2 and −2.4, HLE17 −0.3 and −1.7, and r²SCAN −0.6 and −2.5. All were low for oxides with empty d shells, and TASK averaged −0.7 in oxides and fluorides. VASP gives the levels, and our own scripts find the band edges. Any check in GPAW calls Libxc through a wrapper of our own for LAK and HLE17, and makes some of its PAW files afresh."}, "structure": {"cell": {"a": 7.262, "b": 9.34, "c": 8.883, "beta": 99.41}, "sites": [["Cs", "2a", 0.173, 0.0025, 0.1777], ["La", "2a", 0.2968, 0.837, 0.6973], ["P", "2a", 0.1479, 0.4621, 0.5441], ["P", "2a", 0.1956, 0.41, 0.2278], ["P", "2a", 0.4158, 0.6111, 0.072], ["P", "2a", 0.4392, 0.2299, 0.6267], ["O", "2a", 0.0038, 0.8674, 0.8161], ["O", "2a", 0.0355, 0.8883, 0.4897], ["O", "2a", 0.1591, 0.5979, 0.6316], ["O", "2a", 0.2281, 0.4917, 0.3893], ["O", "2a", 0.2291, 0.5382, 0.1157], ["O", "2a", 0.2926, 0.3546, 0.6406], ["O", "2a", 0.3445, 0.2999, 0.2312], ["O", "2a", 0.3458, 0.0893, 0.5931], ["O", "2a", 0.3557, 0.6826, 0.924], ["O", "2a", 0.424, 0.783, 0.4676], ["O", "2a", 0.427, 0.0068, 0.9102], ["O", "2a", 0.4559, 0.7346, 0.1984]], "relaxed_in": "r²SCAN", "starting_structure": "a measured one from the Crystallography Open Database"}, "values": {"band_gap_in_mTASK_in_eV": 6.91, "excess_of_the_least_direct_gap_over_the_band_gap_in_mTASK_in_eV": 0}, "notes_on_the_results": {"notes": ["Band gap in mTASK, by VASP, on the structure that r²SCAN gave: 6.91 eV, direct, at the zone-boundary point k = (0.5, 0, −0.5). Here k is in the reciprocal axes of the conventional cell.", "Band gap in r²SCAN itself, by our DFT code in the ground state: 6.07 eV, direct, at a point near k = (0.16, 0.22, 0.4)."]}, "run_times": {"this_calculation": ["VASP, mTASK ground state and band-edge search (36 atoms, 16 k-points): 38 min on 16 vCPUs (Intel Xeon)."]}}